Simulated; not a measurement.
{"formula": "Fe3Si2O8", "space_group": "P2_1/c", "property": "phonon spectrum", "method": {"name": "harmonic phonons by finite displacements in r²SCAN+U", "program": "The DFT code for the forces and phonopy 4.13 for the interpolation, with our own scripts for the force constants and sums", "known_error": "In our tests of r²SCAN on magnetic insulators, mostly with a U, the highest optical frequency at Γ, without any longitudinal shift, was typically 1% from the measured one and at worst 35% (17 crystals), and the entropy, which lacks the spins' part, up to 22% too low (4)."}, "notes": ["The force constants are from frozen waves at 12 distinct wavevectors, on a superlattice that is at least 11 Å across.", "The LO–TO splitting is from Born charges and ε∞ found by perturbation theory with PBEsol+U, on the crystal as relaxed in PBEsol+U, with a U of 3.5 eV on Fe, so the longitudinal modes and the highest frequency are less sure than the rest.", "The optical frequencies at Γ are without the shift of the longitudinal modes.", "The sums over the modes are given whether or not the crystal survives to each temperature, and leave out anharmonicity, thermal expansion and the spins' part.", "An instability between the calculated wavevectors could be missed, as could a weak one to a uniform strain.", "The Debye temperature is that of a Debye spectrum with the same mean frequency, and can lie far from the usual one, which rests on the sound waves.", "The dispersion's lines are in the reciprocal axes of the conventional cell, and run from Γ up to the wave that doubles the primitive cell. A point with * is interpolated, which is least sure for the lowest branches, and can make a real mode imaginary. At ζ = 0 the longitudinal modes have their shift for that direction.", "Wavevectors q are in the reciprocal axes of the conventional cell.", "The remaining notes are on the crystal's structure and ground state.", "In our tests on oxides, the gap in r²SCAN with a U missed measured ones by 0.5 eV on average, and was about as often too wide as too narrow.", "r²SCAN+U can choose the wrong magnetic order, or give one to a crystal that really has none."], "structure": {"cell": {"a": 5.808, "b": 4.834, "c": 10.199, "beta": 91.19}, "sites": [["Fe", "2a", 0, 0, 0], ["Fe", "4e", 0.2599, 0.0015, 0.7267], ["Si", "4e", 0.249, 0.5561, 0.9035], ["O", "4e", 0.0296, 0.7216, 0.8296], ["O", "4e", 0.2357, 0.2241, 0.8938], ["O", "4e", 0.2408, 0.6695, 0.0531], ["O", "4e", 0.4556, 0.695, 0.8183]], "relaxed_in": "r²SCAN+U (U = 2.5 eV on Fe)", "starting_structure": "a calculated one from the Materials Project"}, "values": {"has_imaginary_modes": false, "highest_frequency_cm-1": 1038, "optical_frequencies_at_gamma_cm-1": [112, 113, 121, 143, 152, 162, 167, 167, 178, 190, 190, 205, 208, 217, 218, 223, 229, 245, 251, 257, 269, 273, 279, 281, 283, 292, 302, 312, 318, 323, 338, 344, 355, 359, 364, 371, 375, 382, 383, 398, 399, 418, 419, 435, 438, 450, 455, 502, 503, 507, 515, 533, 550, 564, 568, 587, 592, 617, 634, 792, 797, 803, 804, 855, 855, 863, 870, 910, 913, 925, 946, 949, 961, 970, 1028], "highest_longitudinal_frequency_at_gamma_cm-1": 1038, "frequencies_at_zone_boundary_cm-1": {"q = (0, 0, 1/2)": [63, 63, 71, 71, 121, 121, 143, 143, 172, 172, 180, 180, 183, 183, 193, 193, 209, 209, 229, 229, 238, 238, 265, 265, 280, 280, 295, 295, 299, 299, 312, 312, 331, 331, 348, 348, 369, 369, 378, 378, 400, 400, 406, 406, 422, 422, 442, 442, 449, 449, 507, 507, 522, 522, 542, 542, 573, 573, 585, 585, 635, 635, 796, 796, 804, 804, 855, 855, 867, 867, 912, 912, 948, 948, 966, 966, 1031, 1031], "q = (1/2, 0, 0)": [88, 88, 111, 119, 121, 138, 142, 143, 168, 171, 181, 192, 192, 199, 208, 211, 229, 230, 237, 240, 251, 252, 256, 272, 277, 278, 288, 289, 298, 305, 309, 311, 320, 331, 339, 348, 351, 356, 362, 373, 378, 382, 393, 411, 432, 438, 441, 444, 476, 478, 486, 491, 510, 526, 527, 547, 573, 580, 594, 597, 617, 617, 798, 805, 827, 846, 861, 869, 870, 877, 910, 919, 934, 947, 954, 969, 981, 985], "q = (1/2, 0, 1/2)": [100, 100, 111, 111, 125, 125, 137, 137, 169, 169, 194, 194, 196, 196, 220, 220, 231, 231, 232, 232, 247, 247, 259, 259, 270, 270, 287, 287, 299, 299, 306, 306, 333, 333, 340, 340, 356, 356, 373, 373, 389, 389, 400, 400, 429, 429, 446, 446, 478, 478, 495, 495, 513, 513, 532, 532, 576, 576, 595, 595, 618, 618, 801, 801, 836, 836, 859, 859, 874, 874, 915, 915, 947, 947, 967, 967, 978, 978], "q = (0, 1/2, 0)": [113, 113, 115, 115, 139, 139, 147, 147, 166, 166, 177, 177, 188, 188, 207, 207, 223, 223, 235, 235, 240, 240, 255, 255, 257, 257, 279, 279, 296, 296, 310, 310, 322, 322, 333, 333, 363, 363, 369, 369, 378, 378, 406, 406, 424, 424, 453, 453, 481, 481, 500, 500, 507, 507, 539, 539, 568, 568, 591, 591, 623, 623, 794, 794, 803, 803, 860, 860, 872, 872, 911, 911, 941, 941, 983, 983, 1010, 1010], "q = (0, 1/2, 1/2)": [114, 114, 114, 114, 137, 137, 140, 140, 157, 157, 184, 184, 189, 189, 219, 219, 220, 220, 232, 232, 239, 239, 258, 258, 270, 270, 279, 279, 290, 290, 312, 312, 317, 317, 333, 333, 359, 359, 362, 362, 378, 378, 415, 415, 416, 416, 460, 460, 484, 484, 503, 503, 504, 504, 541, 541, 566, 566, 588, 588, 624, 624, 794, 794, 803, 803, 860, 860, 872, 872, 917, 917, 933, 933, 983, 983, 1013, 1013], "q = (1/2, 1/2, 1/2)": [114, 114, 147, 147, 158, 158, 164, 164, 170, 170, 180, 180, 189, 189, 210, 210, 213, 213, 214, 214, 245, 245, 254, 254, 269, 269, 275, 275, 292, 292, 301, 301, 325, 325, 326, 326, 350, 350, 372, 372, 379, 379, 414, 414, 434, 434, 460, 460, 483, 483, 498, 498, 529, 529, 541, 541, 546, 546, 594, 594, 601, 601, 804, 804, 822, 822, 870, 870, 870, 870, 914, 914, 930, 930, 991, 991, 995, 995], "q = (1/2, 1/2, 0)": [117, 117, 149, 149, 162, 162, 167, 167, 170, 170, 180, 180, 188, 188, 199, 199, 214, 214, 222, 222, 236, 236, 250, 250, 268, 268, 278, 278, 282, 282, 311, 311, 318, 318, 335, 335, 355, 355, 374, 374, 382, 382, 411, 411, 435, 435, 461, 461, 478, 478, 499, 499, 528, 528, 541, 541, 547, 547, 592, 592, 602, 602, 803, 803, 823, 823, 868, 868, 871, 871, 909, 909, 943, 943, 977, 977, 1004, 1004]}, "dispersion_cm-1": {"(ζ, 0, 0)": {"ζ = 0": [0, 0, 0, 112, 113, 121, 145, 152, 162, 167, 167, 178, 190, 191, 205, 208, 217, 222, 229, 233, 245, 251, 259, 273, 279, 281, 283, 287, 292, 312, 318, 323, 324, 338, 354, 359, 362, 364, 371, 375, 382, 388, 398, 399, 418, 419, 435, 437, 455, 479, 503, 507, 515, 533, 533, 552, 564, 568, 587, 592, 620, 634, 797, 803, 804, 834, 855, 863, 870, 885, 909, 913, 936, 946, 949, 968, 970, 1028], "ζ = 1/4*": [47, 57, 93, 111, 119, 140, 150, 155, 156, 164, 170, 171, 197, 202, 212, 215, 218, 225, 229, 231, 248, 250, 264, 277, 277, 279, 280, 286, 292, 310, 315, 319, 326, 333, 347, 349, 355, 364, 369, 370, 381, 384, 401, 405, 421, 426, 440, 442, 461, 478, 498, 506, 507, 530, 530, 549, 569, 579, 588, 590, 619, 626, 796, 804, 819, 842, 858, 865, 869, 882, 910, 915, 934, 947, 952, 968, 971, 1011], "ζ = 1/2": [88, 88, 111, 119, 121, 138, 142, 143, 168, 171, 181, 192, 192, 199, 208, 211, 229, 230, 237, 240, 251, 252, 256, 272, 277, 278, 288, 289, 298, 305, 309, 311, 320, 331, 339, 348, 351, 356, 362, 373, 378, 382, 393, 411, 432, 438, 441, 444, 476, 478, 486, 491, 510, 526, 527, 547, 573, 580, 594, 597, 617, 617, 798, 805, 827, 846, 861, 869, 870, 877, 910, 919, 934, 947, 954, 969, 981, 985]}, "(0, ζ, 0)": {"ζ = 0": [0, 0, 0, 112, 113, 121, 143, 152, 163, 167, 167, 179, 190, 191, 205, 210, 217, 218, 223, 230, 247, 251, 257, 269, 273, 279, 281, 283, 302, 312, 317, 318, 338, 339, 344, 355, 359, 364, 371, 375, 383, 398, 399, 408, 418, 421, 437, 438, 450, 455, 502, 503, 508, 515, 536, 550, 564, 587, 592, 617, 617, 634, 792, 797, 804, 804, 855, 858, 863, 870, 909, 913, 925, 949, 961, 970, 1004, 1038], "ζ = 1/4": [58, 75, 110, 126, 127, 132, 134, 153, 154, 171, 171, 178, 183, 201, 202, 212, 213, 223, 226, 231, 241, 248, 250, 257, 269, 275, 275, 282, 301, 303, 311, 316, 322, 332, 344, 351, 359, 363, 365, 375, 381, 391, 404, 407, 419, 426, 446, 447, 458, 471, 500, 501, 511, 516, 536, 540, 560, 583, 586, 610, 623, 630, 792, 799, 799, 805, 857, 859, 868, 871, 910, 913, 929, 949, 970, 985, 1000, 1033], "ζ = 1/2": [113, 113, 115, 115, 139, 139, 147, 147, 166, 166, 177, 177, 188, 188, 207, 207, 223, 223, 235, 235, 240, 240, 255, 255, 257, 257, 279, 279, 296, 296, 310, 310, 322, 322, 333, 333, 363, 363, 369, 369, 378, 378, 406, 406, 424, 424, 453, 453, 481, 481, 500, 500, 507, 507, 539, 539, 568, 568, 591, 591, 623, 623, 794, 794, 803, 803, 860, 860, 872, 872, 911, 911, 941, 941, 983, 983, 1010, 1010]}, "(0, 0, ζ)": {"ζ = 0": [0, 0, 0, 112, 113, 121, 143, 153, 162, 167, 167, 178, 190, 191, 205, 208, 217, 219, 225, 229, 245, 251, 260, 270, 273, 279, 281, 283, 292, 302, 312, 318, 323, 338, 349, 359, 364, 371, 375, 382, 382, 398, 399, 410, 419, 422, 435, 437, 455, 463, 503, 507, 515, 529, 533, 550, 564, 568, 587, 592, 633, 634, 796, 797, 803, 804, 855, 855, 863, 870, 909, 913, 946, 949, 960, 970, 1022, 1028], "ζ = 1/4*": [33, 35, 63, 94, 98, 131, 146, 160, 161, 169, 170, 180, 188, 188, 195, 202, 206, 216, 225, 237, 238, 242, 262, 271, 277, 281, 286, 288, 296, 300, 312, 318, 325, 340, 343, 353, 367, 371, 376, 380, 392, 400, 400, 409, 420, 422, 437, 439, 451, 458, 504, 508, 517, 527, 536, 548, 568, 569, 585, 590, 634, 635, 796, 797, 804, 804, 855, 855, 865, 869, 910, 913, 947, 949, 962, 969, 1026, 1031], "ζ = 1/2": [63, 63, 71, 71, 121, 121, 143, 143, 172, 172, 180, 180, 183, 183, 193, 193, 209, 209, 229, 229, 238, 238, 265, 265, 280, 280, 295, 295, 299, 299, 312, 312, 331, 331, 348, 348, 369, 369, 378, 378, 400, 400, 406, 406, 422, 422, 442, 442, 449, 449, 507, 507, 522, 522, 542, 542, 573, 573, 585, 585, 635, 635, 796, 796, 804, 804, 855, 855, 867, 867, 912, 912, 948, 948, 966, 966, 1031, 1031]}}, "density_of_states": {"bin_width_cm-1": 100, "percent_of_modes": [2, 16, 19, 16, 12, 11, 3, 1, 9, 9, 2]}, "mean_frequency_cm-1": 446, "mean_frequency_by_element_cm-1": {"Fe": 234, "Si": 573, "O": 494}, "debye_temperature_of_the_mean_frequency_K": 856, "widest_gap_cm-1": 157, "branch_groups": [{"branches": 62, "range_cm-1": [0, 635], "kinetic_energy_percent": {"O": 60, "Fe": 29, "Si": 12}}, {"branches": 4, "range_cm-1": [792, 846], "kinetic_energy_percent": {"O": 69, "Si": 31}}, {"branches": 4, "range_cm-1": [854, 889], "kinetic_energy_percent": {"O": 91}}, {"branches": 8, "range_cm-1": [908, 1038], "kinetic_energy_percent": {"O": 59, "Si": 41}}], "zero_point_energy_meV_per_atom": 83.0, "vibrational_free_energy_meV_per_atom": {"50 K": 83, "100 K": 82, "200 K": 76, "298 K": 63, "600 K": -9, "1000 K": -157}, "vibrational_entropy_J_per_K_mol_atoms": {"50 K": 0.5, "100 K": 3.0, "200 K": 9.5, "298 K": 15.5, "600 K": 29.5, "1000 K": 41.3}, "isochoric_heat_capacity_J_per_K_mol_atoms": {"50 K": 1.6, "100 K": 6.0, "200 K": 13.0, "298 K": 17.1, "600 K": 22.2, "1000 K": 23.8}, "isochoric_specific_heat_at_298_K_J_per_g_K": 0.633, "mean_on_site_force_constant_N_per_m": {"Fe": 222, "Si": 700, "O": 290}, "rms_displacement_along_one_axis_at_298_K_Å": {"Fe": 0.069, "Si": 0.063, "O": 0.077}, "rms_displacement_along_one_axis_at_0_K_Å": {"Fe": 0.04, "Si": 0.041, "O": 0.054}, "rms_displacement_by_axis_at_298_K_Å": {"Fe": {"a": 0.074, "b": 0.067, "c": 0.067}, "Si": {"a": 0.067, "b": 0.061, "c": 0.06}, "O": {"a": 0.081, "b": 0.074, "c": 0.076}}}, "ground_state": {"method": "r²SCAN+U", "program": "dft", "energy_above_hull_meV_per_atom": 44, "magnetic_order": "antiferromagnetic"}, "notes_on_the_results": {"notes": ["The zone's boundary is listed only where a wave doubles the cell. The softest mode there has 53% of its kinetic energy on Fe, 32% on O and 15% on Si.", "The forces are those of its calculated antiferromagnetic order at 0 K."]}, "run_times": {"this_property": ["r²SCAN+U single point, 266 runs (spin-polarised): from 29 s (26 atoms, 96 k-points) to 18 min (104 atoms, 24 k-points) on 16 vCPUs, summing to 17 h.", "PBEsol+U single point, 3 runs (26 atoms, spin-polarised): from 14 s (36 k-points) to 33 s (128 k-points) on 16 vCPUs (AMD EPYC), summing to 62 s.", "PBEsol+U search for the lowest filling of the orbitals (26 atoms, 8 k-points, spin-polarised, light settings): 97 s on 4 vCPUs (AMD EPYC).", "PBEsol+U relaxation (26 atoms, 36 k-points, spin-polarised, 6 steps): 27 s on 16 vCPUs (AMD EPYC).", "PBEsol+U single point with band energies, 2 runs (26 atoms, 128 k-points, spin-polarised): 31 s (bands at 68 k-points) and 56 s (bands at 141 k-points) on 16 vCPUs (AMD EPYC).", "PBEsol+U DFPT permittivity and Born charges with their ground state (26 atoms, 80 k-points, further k-points of its own for the field's response, spin-polarised): 7.0 min on 16 vCPUs (AMD EPYC).", "phonopy, phonon spectrum and thermal properties from given force constants (26 atoms): 10 s on 4 vCPUs (AMD EPYC).", "phonopy, phonon density of states from given force constants (26 atoms): 4 s on 4 vCPUs (AMD EPYC).", "phonopy, phonon dispersion from given force constants (26 atoms): 2 s on 4 vCPUs (AMD EPYC).", "Together these used 278 vCPU-hours."]}}